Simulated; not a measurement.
{"formula": "Y2Rh12As7", "space_group": "P-3", "property": "electric field gradients and quadrupole couplings", "method": {"name": "r²SCAN", "program": "dft", "known_error": "In our tests on 74 crystals, 83 quadrupole couplings of various elements lay typically 10% from the measured ones, and within 25% four times in five, though small ones can be far off."}, "notes": ["The gradients are for atoms at rest. Vzz is the tensor's principal value of largest size. A coupling is the size of eQVzz/h, for the isotope's tabulated quadrupole moment Q (Stone, IAEA, INDC(NDS)-0833, 2021). A site's number counts its element's sites in the structure's order."], "caution": "Some of these results are doubtful; see the notes after them.", "structure": {"cell": {"a": 9.883, "c": 3.905}, "sites": [["Y", "2d", "1/3", "2/3", 0.2526], ["Rh", "6g", 0.066, 0.4478, 0.7507], ["Rh", "6g", 0.114, 0.2638, 0.254], ["As", "1a", 0, 0, 0], ["As", "6g", 0.1183, 0.7128, 0.7492]], "relaxed_in": "r²SCAN", "starting_structure": "a calculated one from the Alexandria database"}, "values": {"sites": {"Y": {"Vzz_1e21_V_per_m2": 0.14, "asymmetry": 0.0}, "Rh1": {"Vzz_1e21_V_per_m2": -2.8, "asymmetry": 0.54}, "Rh2": {"Vzz_1e21_V_per_m2": -1.53, "asymmetry": 0.97}, "As1": {"Vzz_1e21_V_per_m2": 14.6, "asymmetry": 0.0, "Vzz_axis": "along c", "isotope": "75As", "quadrupole_coupling_size_MHz": 110, "highest_NQR_line_MHz": 54.8}, "As2": {"Vzz_1e21_V_per_m2": 4.37, "asymmetry": 0.81, "Vzz_axis": "at 82° to its shortest bond (to Rh)", "isotope": "75As", "quadrupole_coupling_size_MHz": 32.9, "highest_NQR_line_MHz": 18.1}}}, "ground_state": {"method": "r²SCAN", "program": "dft", "energy_above_hull_meV_per_atom": 4, "magnetic_order": "none"}, "notes_on_the_results": {"notes": ["By Löwdin's projections, As1's p orbital along the axis of Vzz holds 1.04 electrons, and the two across it 1.18 each on average; As2's p orbital along the axis of Vzz holds 1.17 electrons, and the two across it 1.18 each on average. These counts move charge from anions to cations, so they compare only between sites with like neighbours, and to about 0.03 electron. In our tests an imbalance of under 0.2 electron followed the gradient poorly.", "At Y, Rh1 and Rh2, a coarser mesh of k-points may change the gradient by up to a quarter, or by 0.04 × 10²¹ V/m² where it is small.", "Where the asymmetry is near 1, Vzz's sign and axis say little."]}, "run_times": {"this_property": ["r²SCAN single point with electric field gradients, 2 runs (21 atoms): 20 s (325 k-points) and 31 s (648 k-points) on 16 vCPUs.", "r²SCAN single point (21 atoms, 325 k-points): 21 s on 16 vCPUs (AMD EPYC).", "Together these used 19 vCPU-minutes."]}}